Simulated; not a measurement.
{"formula": "WSiO5", "space_group": "C2/c", "property": "Seebeck coefficient against doping and temperature", "of": {"carriers": "holes"}, "method": {"name": "Boltzmann equation at a constant relaxation time, on r²SCAN's bands with spin–orbit coupling", "program": "The DFT code and BoltzTraP2 26.3.1"}, "notes": ["BoltzTraP2 interpolated the bands from 327 k-points that symmetry leaves distinct, and misses further points near the edges by about 1 meV.", "Each mass is that of one parabolic band with as many holes and the same conductivity or Seebeck coefficient.", "The values without an axis are for grains of all orientations side by side. In so low a symmetry the axes are the conductivity's principal ones, which are found anew at each doping and temperature.", "While one sign of carrier conducts, the coefficient depends on how the relaxation time changes with energy, and not on its length. The second set of values has scattering in proportion to the density of states, which in doped crystals missed measurements by more, nearly always falling short, and sometimes had the wrong sign.", "Doping only moves the Fermi level in the static crystal's bands, which is crude at 10²¹ per cm³. Phonon drag and polarons are left out, and whether the crystal can be so doped or so heated isn't calculated.", "The remaining notes are on the crystal's structure and ground state.", "The gap in r²SCAN is typically 20 to 30% too narrow, by our tests."], "caution": "Some of these results are doubtful; see the notes after them.", "structure": {"cell": {"a": 7.431, "b": 7.417, "c": 7.341, "beta": 119.5}, "sites": [["W", "4a", 0, 0, 0], ["Si", "4e", 0, 0.3775, 0.25], ["O", "4e", 0, 0.9345, 0.25], ["O", "8f", -0.001, 0.2457, 0.072], ["O", "8f", 0.2054, 0.5005, 0.3517]], "relaxed_in": "r²SCAN", "starting_structure": "a calculated one from the Alexandria database"}, "values": {"net_doping_per_cm3": [1e+18, 1e+19, 1e+20, 1e+21], "seebeck_coefficient_microvolt_per_K": {"300 K": [715, 517, 320, 137], "600 K": [786, 588, 390, 194], "900 K": [823, 625, 427, 230]}, "seebeck_coefficient_with_scattering_by_density_of_states_microvolt_per_K": {"300 K": [669, 471, 275, 100], "600 K": [747, 549, 352, 160], "900 K": [792, 593, 395, 201]}, "seebeck_coefficient_by_axis_microvolt_per_K": {"best conducting": {"300 K": [716, 518, 321, 137], "600 K": [784, 585, 387, 190], "900 K": [820, 621, 423, 226]}, "second": {"300 K": [724, 526, 329, 144], "600 K": [789, 591, 392, 195], "900 K": [820, 622, 423, 225]}, "third": {"300 K": [703, 505, 308, 128], "600 K": [787, 588, 391, 200], "900 K": [834, 636, 438, 244]}}, "conductivity_over_relaxation_time_1e18_per_ohm_m_s": {"300 K": [0.0093, 0.093, 0.93, 9.1], "600 K": [0.0082, 0.082, 0.82, 7.8], "900 K": [0.007, 0.07, 0.7, 6.7]}, "conductivity_over_relaxation_time_by_axis_1e18_per_ohm_m_s": {"best conducting": {"300 K": [0.013, 0.13, 1.3, 13], "600 K": [0.012, 0.12, 1.1, 11], "900 K": [0.0097, 0.097, 0.96, 9.2]}, "second": {"300 K": [0.0081, 0.081, 0.81, 8.3], "600 K": [0.0076, 0.076, 0.75, 7.3], "900 K": [0.0064, 0.064, 0.64, 6.1]}, "third": {"300 K": [0.0068, 0.068, 0.67, 6.1], "600 K": [0.0057, 0.057, 0.56, 5.3], "900 K": [0.005, 0.05, 0.5, 4.8]}}, "fermi_level_below_the_valence_band_top_eV": {"300 K": [-0.15, -0.09, -0.03, 0.05], "600 K": [-0.36, -0.24, -0.12, 0.02], "900 K": [-0.58, -0.41, -0.23, -0.03]}, "conductivity_mass_in_electron_masses": {"300 K": [3.0, 3.0, 3.0, 3.1], "600 K": [3.4, 3.4, 3.4, 3.6], "900 K": [4.0, 4.0, 4.0, 4.2]}, "seebeck_mass_in_electron_masses": {"300 K": [5.6, 5.6, 5.6, 5.4], "600 K": [4.8, 4.8, 4.8, 4.6], "900 K": [4.3, 4.3, 4.3, 4.1]}, "highest_power_factor_over_relaxation_time_1e10_W_per_m_K2_s": {"300 K": 17, "600 K": 29, "900 K": 35}, "doping_at_that_power_factor_per_cm3": {"300 K": 9e+20, "600 K": 1e+21, "900 K": 1e+21}, "seebeck_coefficient_at_that_power_factor_microvolt_per_K": {"300 K": 148, "600 K": 194, "900 K": 230}, "gap_of_these_bands_eV": 2.83}, "ground_state": {"method": "r²SCAN", "program": "dft", "energy_above_hull_meV_per_atom": 62, "magnetic_order": "none"}, "notes_on_the_results": {"notes": ["The bands have a gap of 2.83 eV, against a gap of 2.89 eV without spin–orbit coupling.", "Within 0.3 eV of their top, the valence bands have maxima at the zone-boundary point k = (0.5, 0.5, 0) (2 valleys), at Γ (one valley, 0.10 eV lower) and at a point near k = (0.25, 0, −0.53) (2 valleys, 0.22 eV lower). Here k is in the reciprocal axes of the conventional cell. Valleys with a barrier of under 15 meV between them count as one.", "The highest power factor is sought among the dopings of 10¹⁷ to 10²¹ per cm³ that give the coefficient the carriers' own sign, and leave the Fermi level within 0.5 eV of the gap. At 600 and 900 K it is still rising at one of those limits."], "on_the_method": {"known_error": "In our only tests with gaps over 1 eV in r²SCAN, on three oxides and TiCoSb, whose gaps reach 2.2 eV, it fell short of all 14 measured coefficients, typically by a third."}}, "run_times": {"this_property": ["r²SCAN+SOC single point with band energies, 2 runs (14 atoms, 54 k-points): 17 s (bands at 70 k-points) and 47 s (bands at 281 k-points) on 16 vCPUs (AMD EPYC).", "BoltzTraP2, band interpolation and Boltzmann transport (14 atoms, 13 bands, 327 irreducible k-points): 7 s on 4 vCPUs (AMD EPYC).", "BoltzTraP2, band interpolation and search for valleys (14 atoms, 13 bands, 327 irreducible k-points): 3 s on 4 vCPUs (AMD EPYC).", "Together these used 18 vCPU-minutes."]}}